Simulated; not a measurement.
{"formula": "Zn2SnO4", "space_group": "P4_122", "property": "Bader charges", "method": {"name": "r²SCAN, with Bader's analysis of the density", "program": "our DFT code", "known_error": "In our tests on over 100 crystals, our DFT code's and VASP's mean charges of an element differed by 0.01 e in the median, and by about 0.3 e at most, in perchlorates, where our DFT code's match a calculation with all the electrons."}, "notes": ["A Bader charge is not an oxidation state: in a salt it's usually smaller, and in an alloy it also counts how the atoms share the space.", "Our own script averages the atoms' charges, and gives any maximum of the density on a bond between two like atoms of a non-metal or metalloid to those atoms.", "The values leave out spin–orbit coupling.", "The remaining notes are on the crystal's structure and ground state.", "The gap of an oxide of Zn, Cd, In or tetravalent Sn in r²SCAN is often half the real one."], "structure": {"cell": {"a": 6.133, "c": 8.616}, "sites": [["Zn", "4a", 0, 0.2248, 0], ["Zn", "4c", 0.2539, 0.2539, 0.375], ["Sn", "4b", 0.5, 0.2339, 0], ["O", "8d", 0.0103, 0.2553, 0.756], ["O", "8d", 0.2574, 0.4775, 0.9901]], "relaxed_in": "r²SCAN", "starting_structure": "a calculated one from the Alexandria database"}, "values": {"mean_charges_e": {"Zn": 1.34, "Sn": 2.53, "O": -1.3}, "mean_basin_volumes_Å3": {"Zn": 9.9, "Sn": 9.8, "O": 12.8}}, "ground_state": {"method": "r²SCAN", "program": "our DFT code", "energy_above_hull_meV_per_atom": 8, "magnetic_order": "none"}, "run_times": {"this_property": ["Our DFT code, r²SCAN single point with Bader charges (28 atoms, 108 k-points): 80 s on 4 vCPUs (Intel Xeon)."]}}